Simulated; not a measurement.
{"formula": "BiInBr6", "space_group": "C2", "property": "effective masses", "method": {"name": "r²SCAN+rVV10 without spin–orbit coupling or phonons, as the bare bands' conductivity masses, averaged over each edge's carriers at 300 K", "program": "The DFT code and BoltzTraP2 26.3.1", "known_error": "Without spin–orbit coupling, masses in compounds of Tl, Pb, Bi, Po or At can be far off, and in our tests on two lead chalcogenides were about four times the measured ones or more."}, "notes": ["The layers lie in the ab plane.", "A carrier's mass is the harmonic mean over directions.", "The distance to the next band is the least at one k-point, among the states within 0.1 eV of the edge.", "Spin–orbit coupling on its heavy atoms can change the masses markedly.", "Coordinates of k are in the reciprocal axes of the conventional cell.", "The remaining notes are on the crystal's structure and ground state.", "Without spin–orbit coupling, the gap in r²SCAN+rVV10 of a compound of Pb, Bi or Po can be far wider than the real one, as it is in PbTe and Bi₂Te₃.", "With spin–orbit coupling a gap in r²SCAN+rVV10 is usually too narrow, so it needn't be nearer the real one than the gap without."], "caution": "The crystal's structure or ground state is in some doubt; see the notes after the results.", "values": {"electron_mass_mₑ": 1.3, "electron_masses_by_direction_mₑ": {"at 10° from the normal to the bc plane": 1.0, "along b": 1.3, "at 10° from c": 1.8}, "electron_mass_within_layers_mₑ": 1.2, "electron_density_of_states_mass_mₑ": 2.1, "effective_density_of_conduction_states_at_300_K_per_cm3": 7.9e+19, "conduction_bottom_at": "near k = (0.61, 0, −0.53)", "distance_to_the_next_conduction_band_eV": 0.63, "hole_mass_mₑ": 1.9, "hole_masses_by_direction_mₑ": {"at 12° from the normal to the bc plane": 1.2, "at 12° from c": 2.4, "along b": 3.1}, "hole_mass_within_layers_mₑ": 1.9, "hole_density_of_states_mass_mₑ": 4.1, "effective_density_of_valence_states_at_300_K_per_cm3": 2.1e+20, "valence_top_at": "near k = (0.23, 0.04, 0.2)", "distance_to_the_next_valence_band_eV": 0.33}, "structure": {"cell": {"a": 6.952, "b": 12.061, "c": 6.727, "beta": 109.81}, "sites": [["Bi", "2a", 0, 0, 0], ["In", "2a", 0, 0.3324, 0], ["Br", "4c", 0.2338, 0.332, 0.7533], ["Br", "4c", 0.2371, 0.176, 0.2549], ["Br", "4c", 0.2389, 0.4893, 0.2514]], "relaxed_in": "r²SCAN+rVV10", "starting_structure": "a calculated one from the Open Quantum Materials Database"}, "ground_state": {"method": "r²SCAN+rVV10", "program": "dft", "energy_above_hull_meV_per_atom": 4, "magnetic_order": "none"}, "notes_on_the_results": {"notes": ["The remaining notes are on the crystal's structure and ground state.", "Learned potentials relaxed some other structures of this formula and put them higher, and DFT didn't calculate them, so one may still be lower."]}, "run_times": {"this_property": ["r²SCAN+rVV10 single point with band energies, 5 runs (8 atoms, 36 k-points): from 6 s (bands at 68 k-points) to 15 s (bands at 320 k-points) on 16 vCPUs (AMD EPYC), summing to 50 s.", "r²SCAN+rVV10 single point with band energies (8 atoms, 36 k-points, bands at 2 k-points): 11 s on 4 vCPUs (Intel Xeon).", "BoltzTraP2, band interpolation and Boltzmann transport (8 atoms, 3 bands, 550 irreducible k-points): 4 s on 4 vCPUs (AMD EPYC).", "Together these used 14 vCPU-minutes."]}}